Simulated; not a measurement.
{"formula": "Pd4Zn8In", "space_group": "Pmm2", "property": "relaxed structure and formation energy", "method": {"name": "r²SCAN", "program": "dft", "known_error": "On alloys and other crystals with few anions or none in our tests, it missed measured formation enthalpies by 0.05 eV per atom and volumes by 1.5% on average. Its competing phases and elements may have used any of our builds. Put on one zero, their energies agreed within 0.13 meV per atom in nine of ten, but about one magnetic run in fifty ended in another state."}, "notes": ["A learned potential took the relaxation's first steps, and DFT finished it. No distortion of lower symmetry was looked for, except any that an order of spins or orbitals brings, so the crystal may be unstable against one.", "The hull is built from a list of measured and predicted phases of these elements, in the same method. Most of those were relaxed by a learned potential and then loosely by DFT, which in a few left the potential's cell as it was.", "In our tests the cohesive energies of 22 transition metals missed by 0.4 eV per atom on average, and a compound carries its elements' errors in proportion.", "The states at the Fermi level are averaged over about 0.1 eV.", "A label such as Pd1 counts that element's sites, in the structure's order.", "The formation energy is relative to fcc Pd (ferromagnetic in r²SCAN, unlike the real metal; the moments lower that metal by about 10 meV per Pd atom), hcp Zn and tetragonal In.", "Our list of phases has no other structure of this formula, so none was compared."], "values": {"formation_energy_eV_per_atom": -0.345, "energy_above_hull_meV_per_atom": 88, "cohesive_energy_eV_per_atom": 2.7, "band_gap_eV": 0.0, "states_at_fermi_level_per_eV_per_atom": 0.34, "unenhanced_sommerfeld_coefficient_mJ_per_K2_per_mol_of_atoms": 0.8, "density_g_per_cm3": 8.96, "volume_Å3_per_atom": 15.16, "magnetic_order": "none", "dimensions_of_bonding": 3, "is_polar": true, "nearest_neighbours_Å": {"Zn–Zn": 2.55, "Pd–Zn": 2.63, "Zn–In": 2.64}, "neighbours": {"Pd1, Pd2 and Pd3": "10 Zn at 2.63 to 2.71 Å and 2 Pd at 2.85 Å [anticuboctahedron]", "Pd4": "6 Zn (4 at 2.72 and 2 at 2.77 Å), 2 Pd at 2.85 Å and 4 In at 3.07 Å", "Zn1 and Zn8": "8 Zn at 2.64 to 2.85 Å and 4 Pd at 2.63 to 2.68 Å [anticuboctahedron]", "Zn2": "4 Zn (2 at 2.55 and 2 at 2.85 Å), 1 In at 2.64 Å and 6 Pd (2 at 2.64 and 4 at 2.72 Å)", "Zn3 and Zn5": "6 Zn at 2.55 to 2.85 Å and 6 Pd at 2.65 to 2.77 Å [anticuboctahedron]", "Zn4": "8 Zn (4 at 2.61, 2 at 2.76 and 2 at 2.85 Å) and 2 Pd at 2.70 Å", "Zn6": "6 Zn (4 at 2.61 and 2 at 2.85 Å), 2 Pd at 2.65 Å and 2 In at 2.79 Å", "Zn7": "6 Zn (2 at 2.64, 2 at 2.76 and 2 at 2.85 Å) and 6 Pd (4 at 2.64 and 2 at 2.71 Å) [anticuboctahedron]", "In": "3 Zn (1 at 2.64 and 2 at 2.79 Å), 2 In at 2.85 Å and 4 Pd at 3.07 Å"}, "lowest_mixture_of_other_formulas": [{"formula": "PdZn3", "space_group": "I4/mmm", "share_of_atoms": 0.718, "formation_energy_eV_per_atom": -0.376, "structure_is_from": "the Materials Project"}, {"formula": "PdZn", "space_group": "P4/mmm", "share_of_atoms": 0.154, "formation_energy_eV_per_atom": -0.596, "structure_is_from": "the Materials Project"}, {"formula": "Pd2In3", "space_group": "P-3m1", "share_of_atoms": 0.128, "formation_energy_eV_per_atom": -0.556, "structure_is_from": "the Materials Project"}], "energy_above_that_mixture_meV_per_atom": 88}, "structure": {"cell": {"a": 2.849, "b": 4.232, "c": 16.342}, "sites": [["Pd", "1a", 0, 0, 0], ["Pd", "1b", 0, 0.5, 0.1833], ["Pd", "1c", 0.5, 0, 0.4182], ["Pd", "1d", 0.5, 0.5, 0.6123], ["Zn", "1a", 0, 0, 0.2804], ["Zn", "1a", 0, 0, 0.5545], ["Zn", "1b", 0, 0.5, 0.4669], ["Zn", "1b", 0, 0.5, 0.8972], ["Zn", "1c", 0.5, 0, 0.139], ["Zn", "1c", 0.5, 0, 0.8631], ["Zn", "1d", 0.5, 0.5, 0.0422], ["Zn", "1d", 0.5, 0.5, 0.3222], ["In", "1a", 0, 0, 0.7163]], "relaxed_in": "r²SCAN", "before_relaxation": {"source": "a calculated one from the Alexandria database", "space_group": "Pmm2", "cell": {"a": 2.862, "b": 4.291, "c": 16.699}, "sites": [["Pd", "1a", 0, 0, 0], ["Pd", "1b", 0, 0.5, 0.1854], ["Pd", "1c", 0.5, 0, 0.4182], ["Pd", "1d", 0.5, 0.5, 0.6129], ["Zn", "1a", 0, 0, 0.2808], ["Zn", "1a", 0, 0, 0.5545], ["Zn", "1b", 0, 0.5, 0.4682], ["Zn", "1b", 0, 0.5, 0.8989], ["Zn", "1c", 0.5, 0, 0.1391], ["Zn", "1c", 0.5, 0, 0.8628], ["Zn", "1d", 0.5, 0.5, 0.0441], ["Zn", "1d", 0.5, 0.5, 0.3237], ["In", "1a", 0, 0, 0.7154]]}}, "notes_on_the_results": {"notes": ["No lower state came from starting with parallel spins."]}, "run_times": {"relaxation_and_ground_state": ["The learned potential PET-MAD, first guess at the structure, which DFT may not use (13 atoms): 15 s on 4 vCPUs (AMD EPYC).", "r²SCAN single point, 4 runs (13 atoms): from 30 s (168 k-points, light settings) to 65 s (168 k-points, spin-polarised, light settings) on 4 vCPUs (Intel Xeon), summing to 2.9 min.", "r²SCAN single point (13 atoms, 432 k-points): 22 s on 16 vCPUs (Intel Xeon).", "r²SCAN relaxation, 2 runs (13 atoms): 22 s (220 k-points, 6 steps) and 31 s (432 k-points, 5 steps) on 16 vCPUs (Intel Xeon).", "r²SCAN single point with band energies (13 atoms, 224 k-points, bands at 228 k-points): 21 s on 16 vCPUs (AMD EPYC).", "Together these used 38 vCPU-minutes."]}}